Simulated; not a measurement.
{"material": "amorphous Zr₀.₈Sm₀.₂O₁.₃₈N₀.₃₅ on 4H-SiC", "family": "amorphous insulators on GaN and silicon carbide", "design": {"channel": "4H-SiC", "host": "Zr", "guest": "Sm", "share": 0.2, "nitrogen": 0.2}, "what": "one cell of amorphous Zr₀.₈Sm₀.₂O₁.₃₈N₀.₃₅", "formula": "Sm7Zr30N13O51", "method": "Quenched from the melt with the learned potential PET-MAD, which also gave the vibrations, and relaxed with its cell in r²SCAN (our DFT code). The gap with vibrations is from one snapshot, so its difference from the gap at rest is noisy. A gap is at Γ. It passes over one filled level for every 20 anions, and up to as many empty ones that are spread over fewer than ten atoms. The optical permittivity is from r²SCAN in VASP.", "check_against_measurements": {"summary": "Barriers for holes were compared with 18 photoemission values from three groups, mostly of simple oxides on GaN. A change of insulator within one group's values was 0.63 eV off, against 1.03 eV for predicting no change, but among the metal oxides alone it was hardly better than predicting no change. Barriers for electrons failed the same check (1.6 eV off, no better than no change), and oxynitrides, the interface's own dipole and the other properties are unchecked.", "properties": {"barrier for holes": {"bar": "missed, with an error in a change of 0.63 eV, where 0.5 was allowed and predicting no change gives 1.03", "least_change_taken_as_resolved": "0.65 eV"}}, "failed": {"barrier for electrons": "an error in a change of 1.63 eV, against a bar of 0.50 and 1.60 for predicting no change"}}, "known_limit": "Against 12 measured cases on GaN and SiC, ten of this method's conduction edges were within about 0.8 eV, as often high as low. MgO's was about 3 eV too low, and that of an oxide of Al and Ti 1.5 eV too high. So a change in the barrier for electrons between insulators was no better than predicting none. Where our DFT code holds a lanthanide's 4f shell in the core, it uses pslibrary's PAW files with an added f projector. That projector was set by agreement with VASP, so a repeat in VASP isn't wholly independent.", "caveats": ["The learned potential treated Sm as Y. DFT has Sm with its 4f shell in the core, so the edges leave out any 4f levels.", "By our own rule, a cell is partly crystallised if its cations' strongest Bragg peak is over half a perfect crystal's. Glassy ones have 0.15 to 0.4 of it, and some lie between.", "The hybrid's gaps of these glasses can miss those of real films by about 2 eV either way. Silica's is 9.9 eV against a measured 8.9 (Afanas'ev and Stesmans, 2000), and MgO's barriers on GaN are 2.3 eV for holes and 0.1 for electrons, against a measured 1.2 and 2.8 (Supardan and colleagues, 2019)."], "quench_ps": 13.8, "partly_crystallised": false, "density_g_cm3": 5.567, "optical_permittivity_zz": 4.851, "gap_ev": {"r2scan": 3.376, "hse06": 4.211, "dielectric_dependent_pbe0": 4.608, "dielectric_dependent_pbe0_with_vibrations": 4.333}, "cations": {"Sm": {"anions_around": 6.714, "median_bond_angstrom": 2.434}, "Zr": {"anions_around": 6.033, "median_bond_angstrom": 2.123}}, "largest_force_left_ev_angstrom": 0.038, "structure_from_learned_potential": {"lattice_angstrom": [[11.254, 0.0, 0.0], [0.0, 11.254, 0.0], [0.0, 0.0, 11.254]], "sites_fractional": [["Sm", 0.3086, 0.0776, 0.5974], ["Zr", 0.1138, 0.2517, 0.3165], ["Zr", 0.8318, 0.8958, 0.2946], ["O", 0.6318, 0.4938, 0.5986], ["Zr", 0.7653, 0.1134, 0.7745], ["O", 0.4342, 0.4859, 0.8503], ["N", 0.1962, 0.3484, 0.1754], ["Zr", 0.0793, 0.9499, 0.7462], ["O", 0.8192, 0.069, 0.9596], ["O", 0.7161, 0.7777, 0.3812], ["O", 0.3982, 0.1932, 0.1354], ["Zr", 0.545, 0.9263, 0.8249], ["O", 0.4122, 0.4397, 0.6265], ["N", 0.9156, 0.6099, 0.3884], ["N", 0.1878, 0.3596, 0.9212], ["Zr", 0.6403, 0.6969, 0.2201], ["O", 0.4617, 0.7306, 0.2565], ["Zr", 0.3227, 0.7854, 0.7153], ["Sm", 0.9093, 0.6125, 0.1904], ["Sm", 0.0573, 0.7581, 0.4895], ["Zr", 0.1407, 0.7855, 0.0062], ["Zr", 0.715, 0.9392, 0.0493], ["O", 0.6773, 0.248, 0.6638], ["O", 0.1067, 0.1237, 0.1778], ["O", 0.6618, 0.5574, 0.83], ["O", 0.4406, 0.3431, 0.3611], ["O", 0.3381, 0.9678, 0.239], ["Zr", 0.042, 0.6047, 0.7568], ["Sm", 0.4194, 0.61, 0.002], ["O", 0.0916, 0.9083, 0.1352], ["Zr", 0.2379, 0.2233, 0.0434], ["Zr", 0.9775, 0.4557, 0.4579], ["Sm", 0.7715, 0.4053, 0.7401], ["O", 0.4053, 0.9512, 0.7101], ["O", 0.4064, 0.2247, 0.6781], ["N", 0.8045, 0.7847, 0.1417], ["Zr", 0.1629, 0.9674, 0.2948], ["Zr", 0.7878, 0.3802, 0.0591], ["O", 0.0125, 0.9076, 0.9249], ["Zr", 0.2553, 0.5037, 0.5594], ["O", 0.4788, 0.8839, 0.4655], ["N", 0.9375, 0.2858, 0.3625], ["Zr", 0.1249, 0.4854, 0.0417], ["O", 0.6432, 0.5601, 0.3501], ["O", 0.7089, 0.3174, 0.9164], ["O", 0.675, 0.9664, 0.6786], ["O", 0.2004, 0.8426, 0.8355], ["Zr", 0.5376, 0.2863, 0.5605], ["Zr", 0.3374, 0.348, 0.7902], ["O", 0.994, 0.7751, 0.6759], ["O", 0.1871, 0.3645, 0.6785], ["N", 0.7017, 0.2744, 0.1786], ["O", 0.1287, 0.6211, 0.9094], ["O", 0.6002, 0.1057, 0.8356], ["Zr", 0.7271, 0.6672, 0.9518], ["O", 0.1444, 0.1162, 0.7172], ["O", 0.0794, 0.1549, 0.9467], ["Zr", 0.7445, 0.6065, 0.4964], ["Zr", 0.9879, 0.0394, 0.046], ["N", 0.4681, 0.738, 0.8123], ["O", 0.975, 0.4459, 0.7975], ["O", 0.2292, 0.6207, 0.7032], ["O", 0.8995, 0.9872, 0.7197], ["N", 0.7333, 0.5469, 0.1057], ["O", 0.9578, 0.4353, 0.0966], ["O", 0.4077, 0.6773, 0.5762], ["O", 0.8963, 0.2367, 0.7603], ["Zr", 0.4491, 0.8797, 0.13], ["N", 0.4825, 0.4769, 0.1556], ["Zr", 0.7863, 0.1939, 0.3265], ["Sm", 0.5455, 0.1962, 0.9971], ["O", 0.878, 0.6716, 0.844], ["Zr", 0.0676, 0.2773, 0.7945], ["N", 0.5349, 0.9811, 0.0069], ["Zr", 0.8181, 0.8209, 0.7374], ["O", 0.9944, 0.9014, 0.3693], ["O", 0.0783, 0.5711, 0.564], ["O", 0.1868, 0.8955, 0.6055], ["Zr", 0.3772, 0.7471, 0.4093], ["O", 0.8483, 0.0415, 0.1872], ["O", 0.6677, 0.2891, 0.4165], ["Zr", 0.3279, 0.4602, 0.249], ["O", 0.5698, 0.7266, 0.0524], ["O", 0.2684, 0.5644, 0.1121], ["O", 0.214, 0.8085, 0.3798], ["N", 0.715, 0.7475, 0.607], ["O", 0.3179, 0.7908, 0.0421], ["O", 0.3738, 0.2219, 0.914], ["N", 0.216, 0.1163, 0.3965], ["Sm", 0.403, 0.141, 0.3194], ["O", 0.4863, 0.1295, 0.4911], ["O", 0.3078, 0.5727, 0.3943], ["Zr", 0.5941, 0.4026, 0.2725], ["O", 0.1563, 0.3962, 0.4279], ["O", 0.0667, 0.6627, 0.115], ["N", 0.7117, 0.8452, 0.8883], ["Zr", 0.5164, 0.5827, 0.7143], ["O", 0.7499, 0.0207, 0.4115], ["O", 0.6197, 0.9041, 0.2112], ["Zr", 0.6446, 0.9022, 0.511], ["O", 0.8564, 0.4812, 0.5812]]}, "structure_after_r2scan": {"lattice_angstrom": [[11.516, 0.274, -0.078], [0.274, 10.797, -0.301], [-0.078, -0.301, 11.5]], "sites_fractional": [["Sm", 0.2626, 0.1006, 0.6067], ["Zr", 0.1248, 0.2508, 0.318], ["Zr", 0.8314, 0.9211, 0.3011], ["O", 0.6498, 0.5969, 0.6231], ["Zr", 0.7679, 0.1586, 0.824], ["O", 0.446, 0.4564, 0.8486], ["N", 0.1966, 0.3282, 0.1603], ["Zr", 0.0642, 0.9501, 0.7857], ["O", 0.8178, 0.076, 0.9891], ["O", 0.7104, 0.7986, 0.3619], ["O", 0.3506, 0.0897, 0.126], ["Zr", 0.5387, 0.9358, 0.8174], ["O", 0.4447, 0.4356, 0.5948], ["N", 0.9281, 0.614, 0.3973], ["N", 0.1567, 0.3403, 0.9002], ["Zr", 0.6349, 0.7178, 0.2166], ["O", 0.4602, 0.7073, 0.2212], ["Zr", 0.3161, 0.8001, 0.7039], ["Sm", 0.9177, 0.6294, 0.2001], ["Sm", 0.029, 0.7847, 0.5056], ["Zr", 0.1459, 0.7591, 0.0095], ["Zr", 0.6964, 0.954, 0.0487], ["O", 0.688, 0.2774, 0.6855], ["O", 0.0906, 0.1154, 0.1847], ["O", 0.6385, 0.5579, 0.8564], ["O", 0.432, 0.3053, 0.328], ["O", 0.339, 0.9097, 0.269], ["Zr", 0.0902, 0.6188, 0.746], ["Sm", 0.4497, 0.5925, 0.0084], ["O", 0.1008, 0.8881, 0.1399], ["Zr", 0.2237, 0.1815, 0.0346], ["Zr", 0.9938, 0.4656, 0.4845], ["Sm", 0.79, 0.4616, 0.7276], ["O", 0.3831, 0.9668, 0.7172], ["O", 0.4113, 0.2222, 0.6851], ["N", 0.8038, 0.8188, 0.1402], ["Zr", 0.1646, 0.952, 0.299], ["Zr", 0.7832, 0.3901, 0.0763], ["O", 0.0033, 0.8705, 0.9429], ["Zr", 0.2832, 0.5072, 0.5327], ["O", 0.495, 0.8488, 0.4569], ["N", 0.9619, 0.2922, 0.3882], ["Zr", 0.1197, 0.4646, 0.0423], ["O", 0.6398, 0.5746, 0.343], ["O", 0.7033, 0.3032, 0.9441], ["O", 0.6525, 0.9347, 0.6777], ["O", 0.1868, 0.7927, 0.8265], ["Zr", 0.5502, 0.2644, 0.5841], ["Zr", 0.3204, 0.3506, 0.7883], ["O", 0.9954, 0.7828, 0.7054], ["O", 0.2008, 0.3195, 0.6502], ["N", 0.7263, 0.3071, 0.2159], ["O", 0.0893, 0.5984, 0.9147], ["O", 0.6031, 0.1198, 0.8293], ["Zr", 0.7288, 0.6813, 0.9497], ["O", 0.1005, 0.1171, 0.7191], ["O", 0.097, 0.0792, 0.9496], ["Zr", 0.7556, 0.634, 0.4782], ["Zr", 0.9819, 0.017, 0.067], ["N", 0.4623, 0.7458, 0.7977], ["O", 0.9985, 0.4651, 0.6897], ["O", 0.2614, 0.5522, 0.7245], ["O", 0.8868, 0.005, 0.7596], ["N", 0.7346, 0.5728, 0.1073], ["O", 0.9526, 0.4333, 0.097], ["O", 0.3567, 0.6836, 0.561], ["O", 0.8905, 0.2905, 0.81], ["Zr", 0.434, 0.898, 0.1079], ["N", 0.4921, 0.4189, 0.1364], ["Zr", 0.8038, 0.2162, 0.352], ["Sm", 0.5254, 0.2248, 0.9936], ["O", 0.8443, 0.6545, 0.8163], ["Zr", 0.0578, 0.2953, 0.7616], ["N", 0.5256, 0.9995, 0.9928], ["Zr", 0.8144, 0.8307, 0.7343], ["O", 0.9946, 0.9126, 0.357], ["O", 0.118, 0.601, 0.5572], ["O", 0.1681, 0.9056, 0.6305], ["Zr", 0.3728, 0.7483, 0.3792], ["O", 0.8541, 0.0749, 0.2174], ["O", 0.6531, 0.2979, 0.4351], ["Zr", 0.3353, 0.4356, 0.2212], ["O", 0.5752, 0.7563, 0.0455], ["O", 0.2817, 0.5341, 0.078], ["O", 0.2012, 0.8016, 0.3962], ["N", 0.8047, 0.7989, 0.5569], ["O", 0.3192, 0.7836, 0.0276], ["O", 0.3508, 0.2227, 0.9198], ["N", 0.2256, 0.1102, 0.3971], ["Sm", 0.4253, 0.0958, 0.3291], ["O", 0.5267, 0.0957, 0.5023], ["O", 0.3472, 0.5565, 0.3673], ["Zr", 0.5876, 0.4001, 0.2942], ["O", 0.1745, 0.4075, 0.4151], ["O", 0.0873, 0.6424, 0.1301], ["N", 0.7063, 0.8583, 0.888], ["Zr", 0.5118, 0.5797, 0.7226], ["O", 0.7538, 0.0466, 0.4222], ["O", 0.5829, 0.9391, 0.2124], ["Zr", 0.6433, 0.9285, 0.5052], ["O", 0.8274, 0.4689, 0.5388]]}, "run_times": ["r²SCAN and HSE06 on the channel's crystal in our DFT code (8 atoms): 8 s on 16 vCPUs (Intel Xeon).", "melt, quench and vibrations of the glass with PET-MAD, 6 runs (101 atoms): 1,404 to 2,249 s each on 4 vCPUs (AMD EPYC, Intel Xeon).", "r²SCAN relaxation of the glass in our DFT code, 6 runs (101 atoms): 191 to 884 s each on 16 vCPUs (AMD EPYC, Intel Xeon).", "levels of the glass in our DFT code, once with HSE06 and twice with dielectric-dependent PBE0, 6 runs (101 atoms): 217 to 870 s each on 16 vCPUs (AMD EPYC, Intel Xeon).", "melt and quench of the insulator on the channel with PET-MAD, 10 runs (274 atoms): 856 to 3,423 s each on 16 vCPUs (AMD EPYC, Intel Xeon).", "r²SCAN relaxation of the stack in our DFT code, 10 runs (370 atoms): 209 to 352 s each on 16 vCPUs (AMD EPYC)."]}